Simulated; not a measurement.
{"formula": "C12H7N3OS", "space_group": "Cc", "property": "band gap under pressure", "method": {"name": "r²SCAN+rVV10, from cells of slightly less and more volume with the shape and atoms relaxed, at 0 K", "program": "dft", "known_error": "In our tests of r²SCAN on nine mostly stiff crystals without moments, the gap's dE/d ln V was on average 1.0 eV from the measured one and its dE/dP 7 meV per GPa, though a soft crystal's error per GPa can be many times that."}, "notes": ["Its molecules, chains or layers are only weakly bound to one another, so the modulus, and any slope per GPa, is rough.", "The remaining notes are on the crystal's structure and ground state.", "In a crystal of molecules, the gap in r²SCAN+rVV10 was typically 35 to 45% narrower than by G₀W₀ in our tests."], "values": {"gap_slope_with_pressure_meV_per_GPa": -93.9, "gap_slope_with_log_volume_eV": 1.18, "least_direct_gap_slope_with_log_volume_eV": 1.22, "hydrostatic_bulk_modulus_GPa": 12.5}, "structure": {"cell": {"a": 16.902, "b": 9.311, "c": 6.882, "beta": 103.66}, "sites": [["C", "4a", 0, 0.0442, 0], ["C", "4a", 0.0066, 0.2859, 0.1302], ["C", "4a", 0.0809, 0.0523, 0.9901], ["C", "4a", 0.0875, 0.2957, 0.1207], ["C", "4a", 0.0993, 0.3134, 0.6675], ["C", "4a", 0.1231, 0.1788, 0.0498], ["C", "4a", 0.1851, 0.3024, 0.714], ["C", "4a", 0.2242, 0.3615, 0.5722], ["C", "4a", 0.2337, 0.2437, 0.8868], ["C", "4a", 0.2669, 0.1291, 0.1978], ["C", "4a", 0.3496, 0.1413, 0.1554], ["C", "4a", 0.463, 0.3396, 0.5697], ["H", "4a", 0.1113, 0.0364, 0.4358], ["H", "4a", 0.1228, 0.3919, 0.1669], ["H", "4a", 0.3731, 0.0335, 0.1419], ["H", "4a", 0.3915, 0.1983, 0.2751], ["H", "4a", 0.3998, 0.3482, 0.5767], ["H", "4a", 0.4661, 0.4464, 0.9555], ["H", "4a", 0.4785, 0.1237, 0.687], ["O", "4a", 0.252, 0.0753, 0.3449], ["N", "4a", 0.0293, 0.3281, 0.6146], ["N", "4a", 0.2071, 0.1874, 0.0424], ["N", "4a", 0.2565, 0.41, 0.4562], ["S", "4a", 0.3385, 0.2364, 0.9227]], "relaxed_in": "r²SCAN+rVV10", "starting_structure": "a measured one from the Crystallography Open Database"}, "ground_state": {"method": "r²SCAN+rVV10", "program": "dft", "energy_above_hull_meV_per_atom": 303, "band_gap_eV": 3.12, "magnetic_order": "none"}, "notes_on_the_results": {"notes": ["With 2% less and more volume (steps of 0.02 in ln V), and the shape and atoms relaxed, the pressure changes by +0.27 and −0.23 GPa, which is a bulk modulus of 12.5 GPa. Each 1% of volume changes a by 0.18%, b by 0.41% and c by 0.44%, and the angles too.", "The r²SCAN+rVV10 gap changes by −24 meV when squeezed and by +23 meV when stretched, so dE/d ln V is 1.18 eV and dE/dP is −93.9 meV per GPa.", "The least direct gap changes by −25 meV when squeezed and by +24 meV when stretched, so its dE/d ln V is 1.22 eV and its dE/dP is −97.4 meV per GPa."]}, "run_times": {"this_property": ["r²SCAN+rVV10 relaxation in a fixed cell, 7 runs (48 atoms, 75 k-points): from 38 s (1 step) to 2.4 min (7 steps) on 16 vCPUs, summing to 9.8 min.", "r²SCAN+rVV10 single point with band energies, 3 runs (48 atoms, 24 k-points): from 18 s (bands at 33 k-points) to 51 s (bands at 41 k-points) on 16 vCPUs (Intel Xeon), summing to 92 s.", "Together these used 3.0 vCPU-hours."]}}